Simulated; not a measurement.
{"film": "amorphous Nb₂O₅", "guest": "Mo", "charge": "+6", "method": "Plane-wave PAW DFT in our DFT code, at Γ, in fixed periodic cells with one added atom of the guest. Many starts were proposed by a learned potential, and r²SCAN found every structure here, with a cutoff of 330 eV, coarse grids and a held total spin. Energies are single points at those structures, with a free spin and the program's search for lower electronic states, in r²SCAN, r²SCAN+rVV10 and PBEsol at 570 eV, and in HSE06 and DD-PBE0 at 510 eV. (The cutoffs are smooth, and the program's warnings quote their upper ends, 10% higher.) Another method may prefer another site, spin or path than r²SCAN's. DD-PBE0 is PBE0 with 1/ε∞ of exact exchange, here 0.21. A full shell with a wide gap was tested for a magnetic state only in r²SCAN. There is no spin–orbit coupling, and no thermal or zero-point term. A cell's highest filled and lowest empty Kohn–Sham levels are given where they lie at the guest, shifted for its images, which can put them outside the gap.", "cells": "The film is modelled by 6 periodic cells, with no surface, which were chosen from 8 for a low energy and a wide gap. First the learned potential PET-MAD-S 1.6 quenched them from the melt at a median rate of about 60 K/ps, with springs to keep hot anions from pairing. r²SCAN, in an earlier build of our DFT code, then aged each by keeping whichever of over 100 local disturbances lowered it, and r²SCAN+rVV10 relaxed it to zero stress. This record uses 2 of them.", "check_against_measurements": "This film and charge haven't been checked. In the method's main check, which it missed, singly charged ions' barriers in SiO₂ and As₂Se₃ were about a quarter too low. Six looser comparisons were from 56% too low to 31% too high, and four disputed or doubtful measurements were missed by factors of 2 to 9.", "known_errors": "Cells' barriers scatter by a median 21% of their mean. A missed chain leaves a barrier too high, and a missed site too low. Searched twice as hard from another seed, 11 barriers under 2.8 eV moved by a mean of 7% (37% at worst). Higher ones are usually too high: 11 moved by a mean of 12% (39% at worst), mostly downwards. The RPA, at r²SCAN's structures, differed from 113 full shells' barriers by a mean of 4%, and VASP's r²SCAN from 14 barriers by 1%. In cells four times as large, 9 barriers at charge +1 moved by a mean of 1.4%, and 3 other saddles weren't found again. Real films have rarer and deeper traps, and other defects, than a few small cells do.", "film_alone": {"atoms_in_a_cell": {"Nb": 30, "O": 75}, "density_g_per_cm3": 4.68, "r²SCAN_permittivity_at_Γ_as_a_median_of_three_cells": {"static": 28.26, "optical": 4.8}, "gap_at_Γ_eV": {"r²SCAN": 3.12, "r²SCAN+rVV10": 3.12, "PBEsol": 2.72, "HSE06": 4.12, "DD-PBE0": 4.53}}, "definitions": "A cell's barrier is the highest top on the lowest chain of hops found that takes the guest from its lowest site to a site at least 10 Å away, and counts from the lowest site. The search, in r²SCAN, pulled the guest from the low sites in many directions, ran elastic bands between some of them, converged the saddles that mattered, and relaxed to both sides of each. The other methods were run only at the first site and r²SCAN's one or two highest tops, so they can miss their own highest. It's that atom's own barrier, with no field and no other defect. The charge is the whole cell's, and the barrier has no correction for its images. The film's strain energy is that of its atoms as they stand, with the guest taken away, over the untouched film. Its lasting change compares the last site with the first, each emptied and relaxed. Two of the film's atoms count as bonded up to 0.33 Å over their covalent radii's sum, unless both are Si, Ge, B or P and they share two or more N, O or C neighbours. A bond is listed as broken or made only if their distance also changes by over 0.5 Å, and a metal's contacts with metals, Si or Ge aren't listed.", "this_charge's_mean_energy_over_the_stablest_at_mid-gap_eV": {"r²SCAN": 0.0, "HSE06": 0.0}, "mean_barrier_eV": {"r²SCAN": 4.55, "r²SCAN+rVV10": 4.53, "PBEsol": 4.13, "HSE06": 4.76, "DD-PBE0": 4.72}, "methods_spread_percent_of_r²SCAN's": 14, "methods_agree_on_the_cells'_order": true, "rates": {"about": "log₁₀ of the rate a second of such a move, from each method's mean barrier, with an assumed prefactor of 10¹³ a second, no field, and the film and the charge unchanged. An error of 0.2 eV is 1.5 powers of ten at 400 °C.", "100 °C": {"r²SCAN": -48.5, "r²SCAN+rVV10": -48.2, "PBEsol": -42.8, "HSE06": -51.3, "DD-PBE0": -50.7, "r²SCAN's_slowest_and_fastest_cells": [-55.1, -41.9]}, "400 °C": {"r²SCAN": -21.1, "r²SCAN+rVV10": -20.9, "PBEsol": -17.9, "HSE06": -22.6, "DD-PBE0": -22.3, "r²SCAN's_slowest_and_fastest_cells": [-24.8, -17.4]}}, "by_cell": {"cell 1": {"search": "182 pulls and 9 bands met 191 sites and 14 converged saddles, in 11,311 force calls, of which the last 5,625 gained little or nothing.", "barrier_eV": {"r²SCAN": 4.07, "r²SCAN+rVV10": 4.01, "PBEsol": 3.69, "HSE06": 4.47, "DD-PBE0": 4.4, "RPA on r²SCAN's orbitals, at Γ only, with a screening cutoff of 400 eV": 4.34}, "r²SCAN": {"lowest_site": {"film's_bonds_changed": {"broken": {"Nb–O": 11}, "made": {"Nb–O": 7}}, "neighbours_Å": "O 1.67, O 1.74, O 1.93, O 2.04, O 2.10", "guest's_Bader_charge_e": 2.78, "cell's_moment_μB": 0, "lowest_empty_level": {"over_the_film's_valence_edge_eV": 2.27, "share_on_the_guest": 0.45}, "film's_strain_energy_eV": 13.49, "atoms_within_3.6_Å_of_the_guest_xyz": "O -1.00 -0.89 -0.99; O 1.39 -0.99 0.35; O 0.97 0.98 -1.35; O -0.54 -0.56 1.89; O -0.78 1.75 0.87; O -2.83 -0.23 0.88; O -1.23 2.46 -1.67; Nb -0.83 1.14 2.98; O 2.49 2.20 0.60; Nb -2.22 -1.67 2.16; Nb 0.19 2.18 -2.79; O 3.56 -0.11 -0.45"}, "highest_top": {"distance_from_the_lowest_site_Å": 3.4, "film's_bonds_changed_since_then": {"broken": {"Nb–O": 4}, "made": {"Nb–O": 5}}, "neighbours_Å": "O 1.86, O 1.92, O 1.92, O 1.98, O 2.01, O 2.04, O 2.29", "guest's_Bader_charge_e": 2.83, "cell's_moment_μB": 0, "highest_filled_level": {"over_the_film's_valence_edge_eV": -0.41, "share_on_the_guest": 0.01}, "lowest_empty_level": {"over_the_film's_valence_edge_eV": 1.73, "share_on_the_guest": 0.53}, "film's_strain_energy_eV": 14.45, "atoms_within_3.6_Å_of_the_guest_xyz": "O -0.32 1.66 0.78; O 1.33 -1.38 0.09; O -0.74 -1.29 1.21; O 1.68 0.77 -0.73; O 0.03 -0.74 -1.87; O -1.92 -0.24 -0.64; O -0.62 1.68 -1.43; Nb 1.89 -0.83 -2.19; Nb 1.16 2.68 -0.74; O 1.01 1.06 2.71; Nb 0.63 -2.82 1.33; Nb -2.54 1.65 -1.07; O -2.09 0.93 2.37; Nb -0.57 2.22 2.68"}, "hops": [{"top_eV": 4.07, "top_is": "the highest point of a pull or a band, as no saddle converged", "neighbours_at_the_top_Å": "O 1.86, O 1.92, O 1.92, O 1.98, O 2.01, O 2.04, O 2.29", "next_site_eV": 1.28, "neighbours_there_Å": "O 1.77, O 1.80, O 1.84, O 1.96, O 2.07, O 2.12", "guest_moves_Å": 5.0, "film's_largest_move_Å": 5.6, "lesser_sites_passed": 2}, {"top_eV": 3.63, "top_is": "the highest point of a pull or a band, as no saddle converged", "neighbours_at_the_top_Å": "O 1.80, O 1.82, O 1.82, O 1.98, O 1.99, O 2.29, O 2.71, O 2.73", "next_site_eV": 1.92, "neighbours_there_Å": "O 1.84, O 1.86, O 1.88, O 1.93, O 2.07, O 2.22, O 2.26", "guest_moves_Å": 2.1, "film's_largest_move_Å": 3.2, "lesser_sites_passed": 2}, {"top_eV": 2.26, "neighbours_at_the_top_Å": "O 1.73, O 1.77, O 1.78, O 1.84, O 2.44, O 2.74", "next_site_eV": 1.51, "neighbours_there_Å": "O 1.77, O 1.83, O 1.86, O 1.95, O 1.99, O 2.33", "guest_moves_Å": 1.3, "film's_largest_move_Å": 1.6}, {"top_eV": 3.64, "neighbours_at_the_top_Å": "O 1.70, O 1.75, O 1.76, O 1.90", "next_site_eV": 0.9, "neighbours_there_Å": "O 1.67, O 1.84, O 1.95, O 2.05, O 2.06, O 2.30", "guest_moves_Å": 3.9, "film's_largest_move_Å": 3.6, "lesser_sites_passed": 2}, {"top_eV": 1.25, "neighbours_at_the_top_Å": "O 1.66, O 1.89, O 1.96, O 2.03, O 2.14, O 2.26, O 2.63", "next_site_eV": 0.58, "neighbours_there_Å": "O 1.66, O 1.82, O 1.92, O 2.02, O 2.08, O 2.42", "guest_moves_Å": 0.7, "film's_largest_move_Å": 1.4}, {"top_eV": 1.32, "top_is": "the highest point of a pull or a band, as no saddle converged", "neighbours_at_the_top_Å": "O 1.65, O 1.79, O 1.97, O 1.97, O 2.39, O 2.65, O 2.79", "next_site_eV": 0.31, "neighbours_there_Å": "O 1.68, O 1.74, O 1.94, O 2.05, O 2.11, O 2.62", "guest_moves_Å": 1.6, "film's_largest_move_Å": 1.7}], "film's_bonds_changed_at_the_end": {"broken": {"Nb–O": 14}, "made": {"Nb–O": 16}}, "lasting_change_in_the_film_eV": -1.12}}, "cell 2": {"search": "541 pulls and 14 bands met 498 sites and 29 converged saddles, in 36,401 force calls, of which the last 5,868 gained little or nothing. It had gone on from a lower site that was found after it first ended.", "barrier_eV": {"r²SCAN": 5.04, "r²SCAN+rVV10": 5.05, "PBEsol": 4.58, "HSE06": 5.06, "DD-PBE0": 5.03}, "r²SCAN": {"lowest_site": {"film's_bonds_changed": {"broken": {"Nb–O": 27}, "made": {"Nb–O": 29}}, "neighbours_Å": "O 1.72, O 1.75, O 1.78, O 1.84", "guest's_Bader_charge_e": 2.79, "cell's_moment_μB": 0, "film's_strain_energy_eV": 13.55, "atoms_within_3.6_Å_of_the_guest_xyz": "O -1.59 0.61 -0.26; O 0.40 -0.06 1.71; O 1.15 1.10 -0.81; O -0.12 -1.63 -0.84; O 2.49 -1.31 0.39; O -0.80 1.46 -2.77; O 0.52 3.06 1.25; O 2.72 1.58 1.32; O 0.62 -3.32 0.98; Nb 1.88 -2.94 -0.57; Nb 2.07 2.85 -0.39; O -1.54 3.20 -0.48"}, "highest_top": {"distance_from_the_lowest_site_Å": 6.1, "film's_bonds_changed_since_then": {"broken": {"Nb–O": 22}, "made": {"Nb–O": 21}}, "neighbours_Å": "O 1.83, O 1.86, O 1.92, O 1.96, O 1.96, O 2.00", "guest's_Bader_charge_e": 2.85, "cell's_moment_μB": 0, "lowest_empty_level": {"over_the_film's_valence_edge_eV": 2.19, "share_on_the_guest": 0.48}, "film's_strain_energy_eV": 16.38, "atoms_within_3.6_Å_of_the_guest_xyz": "O -0.98 -0.78 -1.33; O -0.42 -1.49 1.04; O -0.92 1.52 -0.72; O -0.19 1.22 1.52; O 1.88 -0.04 0.56; O 1.13 0.29 -1.62; Nb -0.64 0.67 -2.70; Nb -0.96 2.85 0.84; Nb 3.12 0.02 -1.11"}, "hops": [{"top_eV": 4.72, "top_is": "the highest point of a pull or a band, as no saddle converged", "neighbours_at_the_top_Å": "O 1.70, O 1.83, O 1.85, O 1.88, O 2.21, O 2.54", "next_site_eV": 0.56, "neighbours_there_Å": "O 1.69, O 1.81, O 1.90, O 1.97, O 2.03, O 2.35", "guest_moves_Å": 2.2, "film's_largest_move_Å": 1.8, "lesser_sites_passed": 4}, {"top_eV": 3.49, "neighbours_at_the_top_Å": "O 1.75, O 1.77, O 1.95, O 1.98, O 2.08, O 2.40, O 2.79", "next_site_eV": 1.81, "neighbours_there_Å": "O 1.72, O 1.79, O 1.80, O 1.84, O 2.25", "guest_moves_Å": 3.6, "film's_largest_move_Å": 2.6, "lesser_sites_passed": 5}, {"top_eV": 4.02, "top_is": "the highest point of a pull or a band, as no saddle converged", "neighbours_at_the_top_Å": "O 1.69, O 1.78, O 1.88, O 2.05, O 2.33, O 2.50", "next_site_eV": 0.66, "neighbours_there_Å": "O 1.77, O 1.78, O 1.82, O 1.91, O 2.04, O 2.46", "guest_moves_Å": 3.0, "film's_largest_move_Å": 2.0, "lesser_sites_passed": 3}, {"top_eV": 5.04, "top_is": "the highest point of a pull or a band, as no saddle converged", "neighbours_at_the_top_Å": "O 1.83, O 1.86, O 1.92, O 1.96, O 1.96, O 2.00", "next_site_eV": 1.43, "neighbours_there_Å": "O 1.76, O 1.78, O 1.80, O 1.88, O 2.02", "guest_moves_Å": 0.4, "film's_largest_move_Å": 2.8}, {"top_eV": 4.63, "top_is": "the highest point of a pull or a band, as no saddle converged", "neighbours_at_the_top_Å": "O 1.70, O 1.82, O 1.97, O 1.98, O 2.13, O 2.18", "next_site_eV": 2.13, "neighbours_there_Å": "O 1.66, O 1.82, O 1.86, O 1.93, O 2.17", "guest_moves_Å": 3.1, "film's_largest_move_Å": 3.1, "lesser_sites_passed": 6}, {"top_eV": 3.32, "top_is": "the highest point of a pull or a band, as no saddle converged", "neighbours_at_the_top_Å": "O 1.67, O 1.87, O 1.95, O 2.14, O 2.17, O 2.23, O 2.29", "next_site_eV": 2.73, "neighbours_there_Å": "O 1.67, O 1.82, O 1.93, O 2.02, O 2.13, O 2.19, O 2.73", "guest_moves_Å": 1.3, "film's_largest_move_Å": 1.9}], "film's_bonds_changed_at_the_end": {"broken": {"Nb–O": 26}, "made": {"Nb–O": 24}}, "lasting_change_in_the_film_eV": 0.38}}}, "doubts": ["Some of these results are doubtful; see the notes after them."], "notes_on_the_results": {"doubts": ["The highest top in cell 1 is the highest point of a pull or a band, as no saddle converged, so it's rough, and more often too high than too low.", "The highest top in cell 2 is the highest point of a pull or a band, as no saddle converged, so it's rough, and more often too high than too low.", "In the single step over the highest top in cell 2, one of the film's atoms moves 2.8 Å, and the guest only 0.4 Å. That may be what frees the guest, or a lower chain may avoid it."]}, "run_times": ["further relaxations at one charge, in r²SCAN at the searches' cutoff, in our DFT code, 2 runs (106 atoms): 1,706 to 2,537 s each on 16 vCPUs (Intel Xeon, Intel Xeon 6975P-C).", "a stretch of the search for hops, in r²SCAN at the searches' cutoff, in our DFT code, 7 runs (106 atoms): 3,856 to 10,013 s each on 16 vCPUs (AMD EPYC, Intel Xeon).", "searches for saddles and their ends with a learned potential, and not DFT, 6 runs (106 atoms): 753 to 1,223 s each on one shared H100.", "a stretch of the search for hops, in r²SCAN at the searches' cutoff, in our DFT code, 4 runs (106 atoms): 33 to 1,491 s each on one H100.", "single points in r²SCAN, with the search for lower states, in our DFT code, 9 runs (105 to 106 atoms): 182 to 1,163 s each on 8 vCPUs (AMD EPYC, AMD EPYC 9755).", "single points in r²SCAN, then r²SCAN+rVV10, then PBEsol, with the search for lower states, in our DFT code, 4 runs (106 atoms): 106 to 227 s each on 8 vCPUs (AMD EPYC, AMD EPYC 9755).", "single points in HSE06, then DD-PBE0, with the search for lower states, in our DFT code, 4 runs (106 atoms): 16 to 21 s each on one H100.", "relaxations of the film with the guest taken out, in r²SCAN at the searches' cutoff, in our DFT code, 3 runs (105 atoms): 441 to 2,049 s each on 4 vCPUs (AMD EPYC 9755, Intel Xeon).", "single point with r²SCAN, then the RPA, in our DFT code, 2 runs (106 atoms): 39 s each on one H100."]}